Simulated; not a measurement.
{"molecule": "SO2H2", "what": "The cross section and rate for the ionisation of dihydridodioxosulfur by electrons, with its polarisability, in the gas", "formula": "H2O2S", "about": "Each species is calculated as one molecule in vacuum, in its lowest form found. Molecules are chosen to fill series, and some have never been made.", "series": ["The ions of MO2H2, in the gas", "The ions of SO2X2, in the gas", "The ions of SOₙH2, in the gas", "The ions of SO2Hₙ, in the gas"], "method": {"structure": "The lowest form found of the neutral, a singlet, from starts that the learned potential OrbMol-v2 proposed. It was relaxed in ωB97X-D3(BJ), in PySCF.", "cross_section": "The binary-encounter-Bethe (BEB) model of Kim and Rudd (Phys. Rev. A 50, 3954), a formula with no fitted constant, on the binding and kinetic energies of Hartree–Fock orbitals from PySCF 2.15.1. Those are in def2-TZVP. The level with the largest share (100%) of the orbital that ωB97X-D3(BJ)'s ion lacks is moved to ωB97M-V's vertical ionisation energy, as is any that lies above that, and the others keep Hartree–Fock's energies, which are often too deep. The rates depend strongly on those levels, so they're rougher than the peak. It's the total over all the ions that a collision gives, but leaves out excitation followed by autoionisation. Orbitals of like energies are listed together. Atoms beyond Ne have that basis uncontracted, and SBKJC core potentials, after Huo and Kim (Chem. Phys. Lett. 319, 576). Ionisation from those cores is left out.", "on_G₀W₀'s_levels": "The same sum, on ωB97X-D3(BJ)'s orbitals in that basis, with their binding energies from PySCF's G₀W₀ (density-fitted, by analytic continuation), and with no level moved. Each estimates a band of the photoelectron spectrum, without spin–orbit coupling, though beyond about 20 eV a real band often breaks up into satellites. Levels that DFT puts deeper than 40 eV only keep DFT's energies, and are marked so. A level's make-up is Löwdin's, in the free atoms' orbitals.", "dipole_and_polarisability": "ωB97M-V without its VV10 term, in PySCF, with all electrons in x2c-TZVPPall and diffuse functions. The polarisability is the electronic part alone, from the dipole in small static fields."}, "checks_against_measurements": ["On 13 measured peak cross sections of main-group molecules (etchants, CO2 and halides of Si, Ga, Ge and Sn), BEB on Hartree–Fock's levels is off by a mean of 1.54 Å² (20.6%), and it misses the limits that were set beforehand (20% in values, 50% in their differences, and 85% of those with the right sign). Its mean signed error is -9.8%, and its largest is 3.71 Å². Its differences between related molecules are 38% off, and 10 of the 11 that are clearly not zero have the right sign. On those 13, BEB on G₀W₀'s levels is off by 22.7%, and misses the limits too. On 7 more (alcohols, oxides of nitrogen and C2H2), which are too few to judge, the two are off by 12.5% and 20.6%, or 16.1% and 19.5% with a rough value for SiMe4.", "The rates, and the cross sections away from the peak, aren't checked.", "On 240 measured photoelectron bands up to 20 eV, of 50 small closed-shell molecules with no metal (matched in order), G₀W₀ is off by a mean of 0.24 eV (1.6%) and at most 1.0 eV, which passes the limit of 3% that was set beforehand. On 58 measured first bands of closed shells, many with heavy atoms, G₀W₀ is off by a mean of 0.15 eV (1.3%) and at most 0.5 eV, which passes the limit of 3% that was set beforehand. Radicals' aren't checked.", "On 16 measured polarisabilities (of hydrides, halides, three metallocenes and OsO4), ωB97M-V is off by a mean of 0.31 Å³ (3.6%), which passes the limit of 6% that was set beforehand, as do its trends. It had no case like this one, so this counts as unchecked."], "vertical_ionisation_energy_eV": {"ωB97M-V": 12.14, "PBE0-D3(BJ)": 11.98, "r²SCAN-D4": 11.77, "B2GP-PLYP-D3(BJ)": 12.1, "CCSD(T)": 12.22}, "Hartree–Fock_orbitals_[binding_eV,kinetic_eV,electrons]": [[13.2, 49.3, 2, "moved to the ionisation energy"], [13.8, 61.6, 2], [14.6, 57.6, 4], [18.0, 60.5, 2], [19.3, 49.7, 2], [20.7, 26.2, 2], [25.9, 35.9, 2], [37.4, 72.3, 2], [40.3, 53.5, 2], [559.8, 794.5, 4]], "BEB_cross_section_Å²": {"15 eV": 0.265, "20 eV": 1.2, "30 eV": 3.06, "50 eV": 4.97, "70 eV": 5.65, "100 eV": 5.82, "200 eV": 4.99, "500 eV": 3.1, "1000 eV": 1.92}, "its_peak": {"eV": 94, "Å²": 5.83}, "BEB_rate_coefficient_for_Maxwellian_electrons_m³_per_s": {"kT = 2 eV": {"value": 3.9e-17, "with_the_methods'_highest_and_lowest_ionisation_energies": [3.8e-17, 4.5e-17]}, "kT = 3 eV": {"value": 4.8e-16, "with_the_methods'_highest_and_lowest_ionisation_energies": [4.7e-16, 5.2e-16]}, "kT = 5 eV": {"value": 4.4e-15, "with_the_methods'_highest_and_lowest_ionisation_energies": [4.3e-15, 4.6e-15]}, "kT = 10 eV": {"value": 2.9e-14, "with_the_methods'_highest_and_lowest_ionisation_energies": [2.9e-14, 3e-14]}}, "on_G₀W₀'s_levels": {"G₀W₀_levels_[binding_eV,kinetic_eV,electrons,make-up]": [[12.3, 50.6, 2, "63% O 2p, 32% H 1s"], [12.7, 63.0, 2, "94% O 2p"], [13.3, 59.0, 4, "90% O 2p"], [16.4, 62.3, 2, "70% O 2p"], [17.5, 52.2, 2, "55% O 2p"], [19.2, 24.9, 2, "53% S 3p, 25% H 1s"], [23.4, 37.4, 2, "23% H 1s, 23% O 2s"], [32.2, 73.0, 2, "68% O 2s, 26% S 3p"], [34.8, 50.7, 2, "49% O 2s, 32% S 3s"], [523.3, 793.8, 4, "100% O 1s", "DFT's"]], "BEB_cross_section_Å²": {"15 eV": 0.441, "20 eV": 1.59, "30 eV": 3.69, "50 eV": 5.76, "70 eV": 6.44, "100 eV": 6.56, "200 eV": 5.55, "500 eV": 3.42, "1000 eV": 2.11}, "its_peak": {"eV": 90, "Å²": 6.59}, "BEB_rate_coefficient_for_Maxwellian_electrons_m³_per_s": {"kT = 2 eV": 5.6e-17, "kT = 3 eV": 6.5e-16, "kT = 5 eV": 5.6e-15, "kT = 10 eV": 3.6e-14}, "agreement": "Its first level, at 12.30 eV, is 1% above ωB97M-V's vertical ionisation energy. Its peak is 13% above that on Hartree–Fock's levels, and its rate at kT = 3 eV is 36% above theirs."}, "in_ωB97M-V": {"dipole_moment_D": 3.33, "mean_polarisability_Å³": 4.32}, "atoms_in_ωB97X-D3(BJ)_Å": "S 0.000 0.000 0.000; O 0.955 -0.893 -0.579; O 0.244 1.399 0.166; H -0.372 -0.506 1.204; H -1.171 -0.145 -0.672", "run_times": ["ωB97X-D3(BJ) relaxations of a neutral species, with its vibrations, and its single points in four functionals and with spin–orbit coupling, and its ions at that structure, its Hartree–Fock orbitals and its dipole in small fields, in PySCF (5 atoms): 111 s on 4 vCPUs (AMD EPYC).", "ωB97X-D3(BJ) single points of a neutral and its cation, with the neutral's Hartree–Fock orbitals and G0W0 levels, in PySCF (5 atoms): 20 s on 4 vCPUs (AMD EPYC)."]}